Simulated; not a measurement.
{"material": "amorphous Ga₀.₈Ti₀.₂O₁.₆ on GaN", "family": "amorphous insulators on GaN and silicon carbide", "design": {"channel": "GaN", "host": "Ga", "guest": "Ti", "share": 0.2, "nitrogen": 0}, "what": "one periodic stack of amorphous Ga₀.₈Ti₀.₂O₁.₆ and GaN(0001), with two interfaces", "formula": "Ga160Ti10H18N120O89", "method": "Quenched from the melt with the learned potential PET-MAD, and partly relaxed in r²SCAN with the channel's inner planes held. The barriers use this stack's line-up, HSE06 edges for the channel, and dielectric-dependent PBE0 edges for the vibrating glass. The channel is two mirrored halves, whose backs are capped with hydrogen and face each other across a gap.", "check_against_measurements": {"summary": "Barriers for holes were compared with 18 photoemission values from three groups, mostly of simple oxides on GaN. A change of insulator within one group's values was 0.63 eV off, against 1.03 eV for predicting no change, but among the metal oxides alone it was hardly better than predicting no change. Barriers for electrons failed the same check (1.6 eV off, no better than no change), and oxynitrides, the interface's own dipole and the other properties are unchecked.", "properties": {"barrier for holes": {"bar": "missed, with an error in a change of 0.63 eV, where 0.5 was allowed and predicting no change gives 1.03", "least_change_taken_as_resolved": "0.65 eV"}}, "failed": {"barrier for electrons": "an error in a change of 1.63 eV, against a bar of 0.50 and 1.60 for predicting no change"}}, "known_limit": "Against 12 measured cases on GaN and SiC, ten of this method's conduction edges were within about 0.8 eV, as often high as low. MgO's was about 3 eV too low, and that of an oxide of Al and Ti 1.5 eV too high. So a change in the barrier for electrons between insulators was no better than predicting none.", "caveats": ["By our own rule, a cell is partly crystallised if its cations' strongest Bragg peak is over half a perfect crystal's. Glassy ones have 0.15 to 0.4 of it, and some lie between.", "The hybrid's gaps of these glasses can miss those of real films by about 2 eV either way. Silica's is 9.9 eV against a measured 8.9 (Afanas'ev and Stesmans, 2000), and MgO's barriers on GaN are 2.3 eV for holes and 0.1 for electrons, against a measured 1.2 and 2.8 (Supardan and colleagues, 2019)."], "against_photoemission": "This very pair wasn't compared. In the check's Ga₂O₃ on GaN, the insulator's conduction edge over the channel's valence edge is 0.38 eV below one group's measured value, and the barrier for holes is within 0.1 eV of one group's measured value. This design may miss by another amount.", "quench_ps": 13.8, "partly_crystallised": false, "strongest_bragg_peak_of_the_cations": 0.286, "barriers_ev": {"electrons": 0.503, "holes": 1.354}, "r2scan_gap_at_one_k_point_ev": 2.252, "largest_force_left_ev_angstrom": 0.029, "structure_from_learned_potential": {"lattice_angstrom": [[9.567, 5.524, 0.0], [-9.567, 5.524, 0.0], [0.0, 0.0, 48.672]], "sites_fractional": [["Ga", 0.994, 0.4975, 0.574], ["Ga", 0.1636, 0.8308, 0.5751], ["Ga", 0.9979, 0.0001, 0.5769], ["Ga", 0.1694, 0.3407, 0.5774], ["Ga", 0.3402, 0.6734, 0.5776], ["Ga", 0.329, 0.1667, 0.5742], ["Ga", 0.4992, 0.5011, 0.5762], ["Ga", 0.6689, 0.8404, 0.5769], ["Ga", 0.4978, 0.0039, 0.5762], ["Ga", 0.6631, 0.3289, 0.5763], ["Ga", 0.8306, 0.6642, 0.5781], ["Ga", 0.8408, 0.1713, 0.578], ["N", 0.1678, 0.6651, 0.5638], ["N", 0.3298, 0.9985, 0.5623], ["N", 0.1623, 0.1703, 0.5635], ["N", 0.3356, 0.5051, 0.5635], ["N", 0.5025, 0.8393, 0.563], ["N", 0.4979, 0.3333, 0.5625], ["N", 0.6672, 0.6707, 0.5646], ["N", 0.8359, 0.0041, 0.5633], ["N", 0.6712, 0.1667, 0.564], ["N", 0.827, 0.4986, 0.5625], ["N", 0.9954, 0.8317, 0.5633], ["N", 0.0027, 0.3355, 0.5628], ["Ga", 0.1676, 0.6665, 0.5233], ["Ga", 0.3332, 0.9996, 0.5227], ["Ga", 0.1654, 0.1672, 0.5233], ["Ga", 0.3335, 0.5007, 0.5234], ["Ga", 0.5005, 0.834, 0.5233], ["Ga", 0.5001, 0.3337, 0.5229], ["Ga", 0.6673, 0.6676, 0.5239], ["Ga", 0.8338, 0.0008, 0.5235], ["Ga", 0.668, 0.1667, 0.5237], ["Ga", 0.8318, 0.5, 0.5229], ["Ga", 0.9986, 0.8329, 0.5234], ["Ga", 0.0003, 0.3328, 0.5231], ["N", 0.0, 0.5, 0.51], ["N", 0.1667, 0.8333, 0.51], ["N", 0.0, 0.0, 0.51], ["N", 0.1667, 0.3333, 0.51], ["N", 0.3333, 0.6667, 0.51], ["N", 0.3333, 0.1667, 0.51], ["N", 0.5, 0.5, 0.51], ["N", 0.6667, 0.8333, 0.51], ["N", 0.5, 0.0, 0.51], ["N", 0.6667, 0.3333, 0.51], ["N", 0.8333, 0.6667, 0.51], ["N", 0.8333, 0.1667, 0.51], ["Ga", 0.0, 0.5, 0.4697], ["Ga", 0.1667, 0.8333, 0.4697], ["Ga", 0.0, 0.0, 0.4697], ["Ga", 0.1667, 0.3333, 0.4697], ["Ga", 0.3333, 0.6667, 0.4697], ["Ga", 0.3333, 0.1667, 0.4697], ["Ga", 0.5, 0.5, 0.4697], ["Ga", 0.6667, 0.8333, 0.4697], ["Ga", 0.5, 0.0, 0.4697], ["Ga", 0.6667, 0.3333, 0.4697], ["Ga", 0.8333, 0.6667, 0.4697], ["Ga", 0.8333, 0.1667, 0.4697], ["N", 0.1667, 0.6667, 0.4566], ["N", 0.3333, 1.0, 0.4566], ["N", 0.1667, 0.1667, 0.4566], ["N", 0.3333, 0.5, 0.4566], ["N", 0.5, 0.8333, 0.4566], ["N", 0.5, 0.3333, 0.4566], ["N", 0.6667, 0.6667, 0.4566], ["N", 0.8333, 1.0, 0.4566], ["N", 0.6667, 0.1667, 0.4566], ["N", 0.8333, 0.5, 0.4566], ["N", 0.0, 0.8333, 0.4566], ["N", 1.0, 0.3333, 0.4566], ["Ga", 0.1667, 0.6667, 0.4164], ["Ga", 0.3333, 1.0, 0.4164], ["Ga", 0.1667, 0.1667, 0.4164], ["Ga", 0.3333, 0.5, 0.4164], ["Ga", 0.5, 0.8333, 0.4164], ["Ga", 0.5, 0.3333, 0.4164], ["Ga", 0.6667, 0.6667, 0.4164], ["Ga", 0.8333, 1.0, 0.4164], ["Ga", 0.6667, 0.1667, 0.4164], ["Ga", 0.8333, 0.5, 0.4164], ["Ga", 0.0, 0.8333, 0.4164], ["Ga", 1.0, 0.3333, 0.4164], ["N", 0.0, 0.5, 0.4032], ["N", 0.1667, 0.8333, 0.4032], ["N", 0.0, 0.0, 0.4032], ["N", 0.1667, 0.3333, 0.4032], ["N", 0.3333, 0.6667, 0.4032], ["N", 0.3333, 0.1667, 0.4032], ["N", 0.5, 0.5, 0.4032], ["N", 0.6667, 0.8333, 0.4032], ["N", 0.5, 0.0, 0.4032], ["N", 0.6667, 0.3333, 0.4032], ["N", 0.8333, 0.6667, 0.4032], ["N", 0.8333, 0.1667, 0.4032], ["Ga", 0.0, 0.5, 0.363], ["Ga", 0.1667, 0.8333, 0.363], ["Ga", 0.0, 0.0, 0.363], ["Ga", 0.1667, 0.3333, 0.363], ["Ga", 0.3333, 0.6667, 0.363], ["Ga", 0.3333, 0.1667, 0.363], ["Ga", 0.5, 0.5, 0.363], ["Ga", 0.6667, 0.8333, 0.363], ["Ga", 0.5, 0.0, 0.363], ["Ga", 0.6667, 0.3333, 0.363], ["Ga", 0.8333, 0.6667, 0.363], ["Ga", 0.8333, 0.1667, 0.363], ["N", 0.1667, 0.6667, 0.3499], ["N", 0.3333, 1.0, 0.3499], ["N", 0.1667, 0.1667, 0.3499], ["N", 0.3333, 0.5, 0.3499], ["N", 0.5, 0.8333, 0.3499], ["N", 0.5, 0.3333, 0.3499], ["N", 0.6667, 0.6667, 0.3499], ["N", 0.8333, 1.0, 0.3499], ["N", 0.6667, 0.1667, 0.3499], ["N", 0.8333, 0.5, 0.3499], ["N", 0.0, 0.8333, 0.3499], ["N", 1.0, 0.3333, 0.3499], ["H", 0.3333, 1.0, 0.3289], ["H", 0.1667, 0.1667, 0.3289], ["H", 0.3333, 0.5, 0.3289], ["H", 0.5, 0.8333, 0.3289], ["H", 0.6667, 0.6667, 0.3289], ["H", 0.6667, 0.1667, 0.3289], ["H", 0.8333, 0.5, 0.3289], ["H", 0.0, 0.8333, 0.3289], ["H", 1.0, 0.3333, 0.3289], ["Ga", 0.0014, 0.4959, 0.0001], ["Ga", 0.1599, 0.8249, 0.9967], ["Ga", 0.0038, 0.9985, 0.0007], ["Ga", 0.1658, 0.3328, 0.0014], ["Ga", 0.3364, 0.6652, 0.0016], ["Ga", 0.3322, 0.1667, 0.0004], ["Ga", 0.5012, 0.4982, 0.9991], ["Ga", 0.6788, 0.8415, 0.001], ["Ga", 0.5022, 0.9959, 0.0003], ["Ga", 0.6655, 0.3289, 0.0006], ["Ga", 0.8341, 0.6665, 0.999], ["Ga", 0.8355, 0.1679, 0.0014], ["N", 0.1679, 0.6659, 0.0129], ["N", 0.3304, 0.9945, 0.0106], ["N", 0.1681, 0.1671, 0.0142], ["N", 0.3354, 0.4978, 0.013], ["N", 0.5053, 0.8316, 0.0136], ["N", 0.5005, 0.3328, 0.0135], ["N", 0.6672, 0.6669, 0.0123], ["N", 0.8429, 0.0063, 0.0148], ["N", 0.6651, 0.163, 0.0141], ["N", 0.8338, 0.4984, 0.012], ["N", 0.0009, 0.8302, 0.0131], ["N", 0.0014, 0.3332, 0.0146], ["Ga", 0.1665, 0.6671, 0.053], ["Ga", 0.3322, 0.9985, 0.0522], ["Ga", 0.1666, 0.1666, 0.0536], ["Ga", 0.3339, 0.4994, 0.0533], ["Ga", 0.5011, 0.8334, 0.0535], ["Ga", 0.5, 0.3334, 0.0533], ["Ga", 0.6668, 0.6665, 0.0528], ["Ga", 0.8352, 0.0013, 0.0541], ["Ga", 0.6665, 0.1662, 0.0537], ["Ga", 0.8336, 0.5, 0.0527], ["Ga", 0.0006, 0.8328, 0.053], ["Ga", 0.0002, 0.3334, 0.0539], ["N", 0.0, 0.5, 0.0665], ["N", 0.1667, 0.8333, 0.0665], ["N", 0.0, 0.0, 0.0665], ["N", 0.1667, 0.3333, 0.0665], ["N", 0.3333, 0.6667, 0.0665], ["N", 0.3333, 0.1667, 0.0665], ["N", 0.5, 0.5, 0.0665], ["N", 0.6667, 0.8333, 0.0665], ["N", 0.5, 0.0, 0.0665], ["N", 0.6667, 0.3333, 0.0665], ["N", 0.8333, 0.6667, 0.0665], ["N", 0.8333, 0.1667, 0.0665], ["Ga", 0.0, 0.5, 0.1067], ["Ga", 0.1667, 0.8333, 0.1067], ["Ga", 0.0, 0.0, 0.1067], ["Ga", 0.1667, 0.3333, 0.1067], ["Ga", 0.3333, 0.6667, 0.1067], ["Ga", 0.3333, 0.1667, 0.1067], ["Ga", 0.5, 0.5, 0.1067], ["Ga", 0.6667, 0.8333, 0.1067], ["Ga", 0.5, 0.0, 0.1067], ["Ga", 0.6667, 0.3333, 0.1067], ["Ga", 0.8333, 0.6667, 0.1067], ["Ga", 0.8333, 0.1667, 0.1067], ["N", 0.1667, 0.6667, 0.1199], ["N", 0.3333, 1.0, 0.1199], ["N", 0.1667, 0.1667, 0.1199], ["N", 0.3333, 0.5, 0.1199], ["N", 0.5, 0.8333, 0.1199], ["N", 0.5, 0.3333, 0.1199], ["N", 0.6667, 0.6667, 0.1199], ["N", 0.8333, 1.0, 0.1199], ["N", 0.6667, 0.1667, 0.1199], ["N", 0.8333, 0.5, 0.1199], ["N", 0.0, 0.8333, 0.1199], ["N", 1.0, 0.3333, 0.1199], ["Ga", 0.1667, 0.6667, 0.1601], ["Ga", 0.3333, 1.0, 0.1601], ["Ga", 0.1667, 0.1667, 0.1601], ["Ga", 0.3333, 0.5, 0.1601], ["Ga", 0.5, 0.8333, 0.1601], ["Ga", 0.5, 0.3333, 0.1601], ["Ga", 0.6667, 0.6667, 0.1601], ["Ga", 0.8333, 1.0, 0.1601], ["Ga", 0.6667, 0.1667, 0.1601], ["Ga", 0.8333, 0.5, 0.1601], ["Ga", 0.0, 0.8333, 0.1601], ["Ga", 1.0, 0.3333, 0.1601], ["N", 0.0, 0.5, 0.1732], ["N", 0.1667, 0.8333, 0.1732], ["N", 0.0, 0.0, 0.1732], ["N", 0.1667, 0.3333, 0.1732], ["N", 0.3333, 0.6667, 0.1732], ["N", 0.3333, 0.1667, 0.1732], ["N", 0.5, 0.5, 0.1732], ["N", 0.6667, 0.8333, 0.1732], ["N", 0.5, 0.0, 0.1732], ["N", 0.6667, 0.3333, 0.1732], ["N", 0.8333, 0.6667, 0.1732], ["N", 0.8333, 0.1667, 0.1732], ["Ga", 0.0, 0.5, 0.2134], ["Ga", 0.1667, 0.8333, 0.2134], ["Ga", 0.0, 0.0, 0.2134], ["Ga", 0.1667, 0.3333, 0.2134], ["Ga", 0.3333, 0.6667, 0.2134], ["Ga", 0.3333, 0.1667, 0.2134], ["Ga", 0.5, 0.5, 0.2134], ["Ga", 0.6667, 0.8333, 0.2134], ["Ga", 0.5, 0.0, 0.2134], ["Ga", 0.6667, 0.3333, 0.2134], ["Ga", 0.8333, 0.6667, 0.2134], ["Ga", 0.8333, 0.1667, 0.2134], ["N", 0.1667, 0.6667, 0.2266], ["N", 0.3333, 1.0, 0.2266], ["N", 0.1667, 0.1667, 0.2266], ["N", 0.3333, 0.5, 0.2266], ["N", 0.5, 0.8333, 0.2266], ["N", 0.5, 0.3333, 0.2266], ["N", 0.6667, 0.6667, 0.2266], ["N", 0.8333, 1.0, 0.2266], ["N", 0.6667, 0.1667, 0.2266], ["N", 0.8333, 0.5, 0.2266], ["N", 0.0, 0.8333, 0.2266], ["N", 1.0, 0.3333, 0.2266], ["H", 0.3333, 1.0, 0.2476], ["H", 0.1667, 0.1667, 0.2476], ["H", 0.3333, 0.5, 0.2476], ["H", 0.5, 0.8333, 0.2476], ["H", 0.6667, 0.6667, 0.2476], ["H", 0.6667, 0.1667, 0.2476], ["H", 0.8333, 0.5, 0.2476], ["H", 0.0, 0.8333, 0.2476], ["H", 1.0, 0.3333, 0.2476], ["Ga", 0.7693, 0.0926, 0.8216], ["O", 0.3141, 0.6555, 0.8588], ["O", 0.1447, 0.3161, 0.9631], ["O", 0.98, 0.5716, 0.7077], ["Ti", 0.1387, 0.0655, 0.7782], ["Ga", 0.3738, 0.3465, 0.7269], ["O", 0.1254, 0.5041, 0.9172], ["O", 0.9918, 0.7421, 0.661], ["Ga", 0.5183, 0.6039, 0.6844], ["O", 0.8325, 0.2112, 0.9649], ["Ga", 0.5188, 0.8094, 0.7996], ["O", 0.3932, 0.5161, 0.9042], ["Ga", 0.4864, 0.2918, 0.9438], ["O", 0.4286, 0.0511, 0.7657], ["O", 0.4087, 0.8228, 0.6632], ["O", 0.6885, 0.3002, 0.8786], ["O", 0.7071, 0.8962, 0.8104], ["O", 0.4756, 0.4497, 0.8514], ["O", 0.3635, 0.5312, 0.6617], ["O", 0.0494, 0.0026, 0.9638], ["Ga", 0.8371, 0.9054, 0.7849], ["Ti", 0.1434, 0.1686, 0.9455], ["Ga", 0.1918, 0.0747, 0.8878], ["Ga", 0.6564, 0.155, 0.9435], ["O", 0.6748, 0.7287, 0.666], ["O", 0.4821, 0.0131, 0.6141], ["O", 0.2217, 0.8747, 0.7067], ["O", 0.7577, 0.7729, 0.7587], ["O", 0.7273, 0.4875, 0.6653], ["O", 0.4076, 0.1997, 0.7186], ["O", 0.882, 0.8653, 0.9179], ["O", 0.531, 0.9836, 0.9628], ["O", 0.5136, 0.2047, 0.8249], ["O", 0.3673, 0.196, 0.869], ["O", 0.6229, 0.3017, 0.6135], ["Ga", 0.0263, 0.3754, 0.6319], ["O", 0.123, 0.7723, 0.9587], ["O", 0.6864, 0.1209, 0.7927], ["Ga", 0.7522, 0.4371, 0.9056], ["O", 0.3428, 0.672, 0.9636], ["Ti", 0.3411, 0.028, 0.7345], ["O", 0.018, 0.0956, 0.7163], ["O", 0.9888, 0.9852, 0.6157], ["O", 0.1705, 0.9362, 0.9106], ["O", 0.8994, 0.1928, 0.6154], ["O", 0.2873, 0.3478, 0.8141], ["Ga", 0.3145, 0.8252, 0.8483], ["O", 0.0753, 0.0574, 0.8598], ["O", 0.9917, 0.9105, 0.8015], ["O", 0.596, 0.7664, 0.9265], ["O", 0.1513, 0.8272, 0.8458], ["Ga", 0.3394, 0.3798, 0.638], ["O", 0.2722, 0.0102, 0.6545], ["O", 0.9549, 0.1759, 0.8249], ["O", 0.1913, 0.3878, 0.6155], ["O", 0.1149, 0.5716, 0.6498], ["O", 0.1279, 0.812, 0.6126], ["Ga", 0.7725, 0.1823, 0.8867], ["O", 0.4989, 0.4887, 0.6141], ["O", 0.197, 0.2352, 0.6588], ["O", 0.6862, 0.891, 0.6138], ["O", 0.2464, 0.227, 0.9116], ["Ga", 0.8431, 0.0239, 0.635], ["O", 0.6327, 0.2951, 0.9634], ["O", 0.4552, 0.4878, 0.7561], ["O", 0.3905, 0.7186, 0.6142], ["Ti", 0.9212, 0.3937, 0.7001], ["O", 0.6784, 0.0913, 0.8543], ["Ga", 0.4801, 0.8218, 0.9424], ["Ga", 0.3576, 0.5172, 0.8388], ["Ga", 0.5695, 0.3251, 0.6847], ["O", 0.209, 0.3346, 0.7139], ["Ga", 0.6444, 0.4628, 0.6298], ["O", 0.245, 0.2488, 0.7619], ["O", 0.4112, 0.9743, 0.8736], ["O", 0.5062, 0.4782, 0.9611], ["Ga", 0.1795, 0.6473, 0.9443], ["Ti", 0.9761, 0.3247, 0.9382], ["O", 0.9767, 0.0845, 0.7691], ["Ga", 0.1428, 0.9781, 0.6288], ["Ti", 0.7969, 0.9547, 0.9318], ["O", 0.5714, 0.4281, 0.9133], ["O", 0.695, 0.0451, 0.9161], ["O", 0.5202, 0.1322, 0.6698], ["O", 0.9572, 0.3067, 0.7272], ["Ti", 0.0799, 0.2178, 0.6838], ["O", 0.3317, 0.7947, 0.9202], ["O", 0.6898, 0.0274, 0.6552], ["Ti", 0.3036, 0.4348, 0.7812], ["Ga", 0.5787, 0.6724, 0.7495], ["Ga", 0.5392, 0.9014, 0.6323], ["O", 0.7228, 0.9907, 0.7114], ["O", 0.8416, 0.6888, 0.9617], ["Ga", 0.4045, 0.3705, 0.8864], ["Ga", 0.3543, 0.9437, 0.6779], ["Ga", 0.806, 0.6804, 0.67], ["O", 0.1695, 0.9759, 0.7517], ["O", 0.4692, 0.3214, 0.652], ["Ga", 0.3794, 0.2605, 0.8309], ["O", 0.4813, 0.9842, 0.7125], ["Ga", 0.5407, 0.1516, 0.8598], ["Ga", 0.5478, 0.8756, 0.7266], ["O", 0.9886, 0.3183, 0.6705], ["O", 0.2995, 0.1427, 0.6113], ["Ga", 0.6582, 0.0957, 0.6871], ["O", 0.9577, 0.2543, 0.8853], ["O", 0.9328, 0.0349, 0.6683], ["O", 0.515, 0.6994, 0.7154], ["O", 0.4298, 0.8943, 0.8165], ["Ga", 0.0427, 0.2187, 0.857], ["O", 0.8932, 0.6144, 0.912], ["O", 0.4886, 0.1376, 0.9235], ["O", 0.9686, 0.1435, 0.9309], ["O", 0.0305, 0.4849, 0.963], ["O", 0.321, 0.1931, 0.9629], ["Ga", 0.1031, 0.9473, 0.8322], ["Ga", 0.451, 0.1522, 0.6332], ["O", 0.2468, 0.0934, 0.8109], ["Ga", 0.5347, 0.5801, 0.93], ["O", 0.5229, 0.455, 0.7024], ["Ga", 0.3009, 0.646, 0.6471], ["Ga", 0.0384, 0.7556, 0.6994], ["O", 0.1469, 0.4104, 0.7679], ["Ga", 0.8587, 0.9412, 0.7019], ["O", 0.515, 0.8007, 0.7617], ["O", 0.2144, 0.3859, 0.864], ["O", 0.4105, 0.6144, 0.8051], ["Ti", 0.0651, 0.2446, 0.7442], ["Ga", 0.2429, 0.5303, 0.889], ["Ti", 0.9614, 0.767, 0.9342], ["Ga", 0.5112, 0.0791, 0.7987], ["O", 0.8158, 0.3215, 0.9223], ["O", 0.7284, 0.2853, 0.6987], ["O", 0.8841, 0.7849, 0.704], ["O", 0.7444, 0.9096, 0.9662], ["O", 0.9555, 0.4715, 0.6112], ["Ga", 0.0044, 0.6415, 0.6307], ["O", 0.8179, 0.6214, 0.616], ["Ga", 0.3509, 0.9643, 0.9102]]}, "structure_after_r2scan": {"lattice_angstrom": [[9.567, 5.524, 0.0], [-9.567, 5.524, 0.0], [0.0, 0.0, 48.672]], "sites_fractional": [["Ga", 0.9933, 0.4971, 0.5739], ["Ga", 0.1631, 0.8306, 0.575], ["Ga", 0.9974, 0.9997, 0.5769], ["Ga", 0.1687, 0.3401, 0.5774], ["Ga", 0.3395, 0.6728, 0.5776], ["Ga", 0.3287, 0.1664, 0.5742], ["Ga", 0.4982, 0.5006, 0.576], ["Ga", 0.6682, 0.8401, 0.5769], ["Ga", 0.4976, 0.0034, 0.5762], ["Ga", 0.6626, 0.3285, 0.5761], ["Ga", 0.8301, 0.6641, 0.5779], ["Ga", 0.8402, 0.1708, 0.5779], ["N", 0.1673, 0.6648, 0.5638], ["N", 0.3297, 0.9984, 0.5624], ["N", 0.1619, 0.17, 0.5635], ["N", 0.3346, 0.5047, 0.5635], ["N", 0.5018, 0.8387, 0.5631], ["N", 0.4973, 0.333, 0.5624], ["N", 0.6665, 0.6705, 0.5646], ["N", 0.8354, 0.0038, 0.5634], ["N", 0.6706, 0.1663, 0.5639], ["N", 0.8267, 0.4984, 0.5624], ["N", 0.995, 0.8316, 0.5633], ["N", 0.0021, 0.335, 0.5629], ["Ga", 0.1676, 0.6665, 0.5233], ["Ga", 0.3332, 0.9996, 0.5227], ["Ga", 0.1653, 0.1673, 0.5233], ["Ga", 0.3333, 0.5007, 0.5234], ["Ga", 0.5004, 0.8341, 0.5233], ["Ga", 0.5, 0.3336, 0.5228], ["Ga", 0.6672, 0.6676, 0.5239], ["Ga", 0.8338, 0.0008, 0.5235], ["Ga", 0.6679, 0.1666, 0.5236], ["Ga", 0.8318, 0.5, 0.5229], ["Ga", 0.9985, 0.833, 0.5233], ["Ga", 0.0003, 0.3328, 0.5231], ["N", 0.0, 0.5, 0.51], ["N", 0.1667, 0.8333, 0.51], ["N", 0.0, 0.0, 0.51], ["N", 0.1667, 0.3333, 0.51], ["N", 0.3333, 0.6667, 0.51], ["N", 0.3333, 0.1667, 0.51], ["N", 0.5, 0.5, 0.51], ["N", 0.6667, 0.8333, 0.51], ["N", 0.5, 0.0, 0.51], ["N", 0.6667, 0.3333, 0.51], ["N", 0.8333, 0.6667, 0.51], ["N", 0.8333, 0.1667, 0.51], ["Ga", 0.0, 0.5, 0.4697], ["Ga", 0.1667, 0.8333, 0.4697], ["Ga", 0.0, 0.0, 0.4697], ["Ga", 0.1667, 0.3333, 0.4697], ["Ga", 0.3333, 0.6667, 0.4697], ["Ga", 0.3333, 0.1667, 0.4697], ["Ga", 0.5, 0.5, 0.4697], ["Ga", 0.6667, 0.8333, 0.4697], ["Ga", 0.5, 0.0, 0.4697], ["Ga", 0.6667, 0.3333, 0.4697], ["Ga", 0.8333, 0.6667, 0.4697], ["Ga", 0.8333, 0.1667, 0.4697], ["N", 0.1667, 0.6667, 0.4566], ["N", 0.3333, 1.0, 0.4566], ["N", 0.1667, 0.1667, 0.4566], ["N", 0.3333, 0.5, 0.4566], ["N", 0.5, 0.8333, 0.4566], ["N", 0.5, 0.3333, 0.4566], ["N", 0.6667, 0.6667, 0.4566], ["N", 0.8333, 1.0, 0.4566], ["N", 0.6667, 0.1667, 0.4566], ["N", 0.8333, 0.5, 0.4566], ["N", 0.0, 0.8333, 0.4566], ["N", 1.0, 0.3333, 0.4566], ["Ga", 0.1667, 0.6667, 0.4164], ["Ga", 0.3333, 1.0, 0.4164], ["Ga", 0.1667, 0.1667, 0.4164], ["Ga", 0.3333, 0.5, 0.4164], ["Ga", 0.5, 0.8333, 0.4164], ["Ga", 0.5, 0.3333, 0.4164], ["Ga", 0.6667, 0.6667, 0.4164], ["Ga", 0.8333, 1.0, 0.4164], ["Ga", 0.6667, 0.1667, 0.4164], ["Ga", 0.8333, 0.5, 0.4164], ["Ga", 0.0, 0.8333, 0.4164], ["Ga", 1.0, 0.3333, 0.4164], ["N", 0.0, 0.5, 0.4032], ["N", 0.1667, 0.8333, 0.4032], ["N", 0.0, 0.0, 0.4032], ["N", 0.1667, 0.3333, 0.4032], ["N", 0.3333, 0.6667, 0.4032], ["N", 0.3333, 0.1667, 0.4032], ["N", 0.5, 0.5, 0.4032], ["N", 0.6667, 0.8333, 0.4032], ["N", 0.5, 0.0, 0.4032], ["N", 0.6667, 0.3333, 0.4032], ["N", 0.8333, 0.6667, 0.4032], ["N", 0.8333, 0.1667, 0.4032], ["Ga", 0.0, 0.5, 0.363], ["Ga", 0.1667, 0.8333, 0.363], ["Ga", 0.0, 0.0, 0.363], ["Ga", 0.1667, 0.3333, 0.363], ["Ga", 0.3333, 0.6667, 0.363], ["Ga", 0.3333, 0.1667, 0.363], ["Ga", 0.5, 0.5, 0.363], ["Ga", 0.6667, 0.8333, 0.363], ["Ga", 0.5, 0.0, 0.363], ["Ga", 0.6667, 0.3333, 0.363], ["Ga", 0.8333, 0.6667, 0.363], ["Ga", 0.8333, 0.1667, 0.363], ["N", 0.1667, 0.6667, 0.3499], ["N", 0.3333, 1.0, 0.3499], ["N", 0.1667, 0.1667, 0.3499], ["N", 0.3333, 0.5, 0.3499], ["N", 0.5, 0.8333, 0.3499], ["N", 0.5, 0.3333, 0.3499], ["N", 0.6667, 0.6667, 0.3499], ["N", 0.8333, 1.0, 0.3499], ["N", 0.6667, 0.1667, 0.3499], ["N", 0.8333, 0.5, 0.3499], ["N", 0.0, 0.8333, 0.3499], ["N", 1.0, 0.3333, 0.3499], ["H", 0.3333, 1.0, 0.3289], ["H", 0.1667, 0.1667, 0.3289], ["H", 0.3333, 0.5, 0.3289], ["H", 0.5, 0.8333, 0.3289], ["H", 0.6667, 0.6667, 0.3289], ["H", 0.6667, 0.1667, 0.3289], ["H", 0.8333, 0.5, 0.3289], ["H", 0.0, 0.8333, 0.3289], ["H", 1.0, 0.3333, 0.3289], ["Ga", 0.001, 0.496, 0.0002], ["Ga", 0.159, 0.8244, 0.9967], ["Ga", 0.0032, 0.9981, 0.0006], ["Ga", 0.165, 0.3324, 0.0013], ["Ga", 0.3356, 0.6651, 0.0016], ["Ga", 0.3314, 0.1666, 0.0003], ["Ga", 0.5006, 0.4981, 0.999], ["Ga", 0.6776, 0.8412, 0.0011], ["Ga", 0.5013, 0.9957, 0.0003], ["Ga", 0.6646, 0.3287, 0.0005], ["Ga", 0.8333, 0.6666, 0.999], ["Ga", 0.8345, 0.168, 0.0014], ["N", 0.1674, 0.6658, 0.0129], ["N", 0.3297, 0.9945, 0.0106], ["N", 0.1674, 0.1669, 0.0141], ["N", 0.3347, 0.4977, 0.0129], ["N", 0.5046, 0.8316, 0.0135], ["N", 0.4999, 0.3327, 0.0134], ["N", 0.6667, 0.6669, 0.0123], ["N", 0.8421, 0.0061, 0.0146], ["N", 0.6644, 0.163, 0.014], ["N", 0.8331, 0.4983, 0.0119], ["N", 0.0004, 0.8299, 0.0131], ["N", 0.0008, 0.333, 0.0146], ["Ga", 0.1664, 0.6671, 0.053], ["Ga", 0.332, 0.9986, 0.0522], ["Ga", 0.1665, 0.1667, 0.0536], ["Ga", 0.3338, 0.4994, 0.0533], ["Ga", 0.501, 0.8334, 0.0535], ["Ga", 0.4998, 0.3334, 0.0532], ["Ga", 0.6666, 0.6665, 0.0528], ["Ga", 0.8352, 0.0014, 0.054], ["Ga", 0.6663, 0.1662, 0.0537], ["Ga", 0.8334, 0.5, 0.0527], ["Ga", 0.0005, 0.8328, 0.053], ["Ga", 0.0002, 0.3334, 0.0539], ["N", 0.0, 0.5, 0.0665], ["N", 0.1667, 0.8333, 0.0665], ["N", 0.0, 0.0, 0.0665], ["N", 0.1667, 0.3333, 0.0665], ["N", 0.3333, 0.6667, 0.0665], ["N", 0.3333, 0.1667, 0.0665], ["N", 0.5, 0.5, 0.0665], ["N", 0.6667, 0.8333, 0.0665], ["N", 0.5, 0.0, 0.0665], ["N", 0.6667, 0.3333, 0.0665], ["N", 0.8333, 0.6667, 0.0665], ["N", 0.8333, 0.1667, 0.0665], ["Ga", 0.0, 0.5, 0.1067], ["Ga", 0.1667, 0.8333, 0.1067], ["Ga", 0.0, 0.0, 0.1067], ["Ga", 0.1667, 0.3333, 0.1067], ["Ga", 0.3333, 0.6667, 0.1067], ["Ga", 0.3333, 0.1667, 0.1067], ["Ga", 0.5, 0.5, 0.1067], ["Ga", 0.6667, 0.8333, 0.1067], ["Ga", 0.5, 0.0, 0.1067], ["Ga", 0.6667, 0.3333, 0.1067], ["Ga", 0.8333, 0.6667, 0.1067], ["Ga", 0.8333, 0.1667, 0.1067], ["N", 0.1667, 0.6667, 0.1199], ["N", 0.3333, 1.0, 0.1199], ["N", 0.1667, 0.1667, 0.1199], ["N", 0.3333, 0.5, 0.1199], ["N", 0.5, 0.8333, 0.1199], ["N", 0.5, 0.3333, 0.1199], ["N", 0.6667, 0.6667, 0.1199], ["N", 0.8333, 1.0, 0.1199], ["N", 0.6667, 0.1667, 0.1199], ["N", 0.8333, 0.5, 0.1199], ["N", 0.0, 0.8333, 0.1199], ["N", 1.0, 0.3333, 0.1199], ["Ga", 0.1667, 0.6667, 0.1601], ["Ga", 0.3333, 1.0, 0.1601], ["Ga", 0.1667, 0.1667, 0.1601], ["Ga", 0.3333, 0.5, 0.1601], ["Ga", 0.5, 0.8333, 0.1601], ["Ga", 0.5, 0.3333, 0.1601], ["Ga", 0.6667, 0.6667, 0.1601], ["Ga", 0.8333, 1.0, 0.1601], ["Ga", 0.6667, 0.1667, 0.1601], ["Ga", 0.8333, 0.5, 0.1601], ["Ga", 0.0, 0.8333, 0.1601], ["Ga", 1.0, 0.3333, 0.1601], ["N", 0.0, 0.5, 0.1732], ["N", 0.1667, 0.8333, 0.1732], ["N", 0.0, 0.0, 0.1732], ["N", 0.1667, 0.3333, 0.1732], ["N", 0.3333, 0.6667, 0.1732], ["N", 0.3333, 0.1667, 0.1732], ["N", 0.5, 0.5, 0.1732], ["N", 0.6667, 0.8333, 0.1732], ["N", 0.5, 0.0, 0.1732], ["N", 0.6667, 0.3333, 0.1732], ["N", 0.8333, 0.6667, 0.1732], ["N", 0.8333, 0.1667, 0.1732], ["Ga", 0.0, 0.5, 0.2134], ["Ga", 0.1667, 0.8333, 0.2134], ["Ga", 0.0, 0.0, 0.2134], ["Ga", 0.1667, 0.3333, 0.2134], ["Ga", 0.3333, 0.6667, 0.2134], ["Ga", 0.3333, 0.1667, 0.2134], ["Ga", 0.5, 0.5, 0.2134], ["Ga", 0.6667, 0.8333, 0.2134], ["Ga", 0.5, 0.0, 0.2134], ["Ga", 0.6667, 0.3333, 0.2134], ["Ga", 0.8333, 0.6667, 0.2134], ["Ga", 0.8333, 0.1667, 0.2134], ["N", 0.1667, 0.6667, 0.2266], ["N", 0.3333, 1.0, 0.2266], ["N", 0.1667, 0.1667, 0.2266], ["N", 0.3333, 0.5, 0.2266], ["N", 0.5, 0.8333, 0.2266], ["N", 0.5, 0.3333, 0.2266], ["N", 0.6667, 0.6667, 0.2266], ["N", 0.8333, 1.0, 0.2266], ["N", 0.6667, 0.1667, 0.2266], ["N", 0.8333, 0.5, 0.2266], ["N", 0.0, 0.8333, 0.2266], ["N", 1.0, 0.3333, 0.2266], ["H", 0.3333, 1.0, 0.2476], ["H", 0.1667, 0.1667, 0.2476], ["H", 0.3333, 0.5, 0.2476], ["H", 0.5, 0.8333, 0.2476], ["H", 0.6667, 0.6667, 0.2476], ["H", 0.6667, 0.1667, 0.2476], ["H", 0.8333, 0.5, 0.2476], ["H", 0.0, 0.8333, 0.2476], ["H", 1.0, 0.3333, 0.2476], ["Ga", 0.7623, 0.0854, 0.8219], ["O", 0.3106, 0.6528, 0.8589], ["O", 0.1411, 0.3148, 0.9632], ["O", 0.9782, 0.5669, 0.7076], ["Ti", 0.1292, 0.0549, 0.7791], ["Ga", 0.3678, 0.3377, 0.7268], ["O", 0.1226, 0.5026, 0.9173], ["O", 0.9904, 0.7395, 0.661], ["Ga", 0.5161, 0.5975, 0.6848], ["O", 0.8296, 0.2102, 0.9648], ["Ga", 0.5085, 0.8008, 0.7998], ["O", 0.3892, 0.5138, 0.9039], ["Ga", 0.4838, 0.2915, 0.944], ["O", 0.4201, 0.0411, 0.7666], ["O", 0.4072, 0.8215, 0.6634], ["O", 0.6847, 0.2993, 0.8787], ["O", 0.6967, 0.8891, 0.8106], ["O", 0.4691, 0.4453, 0.8513], ["O", 0.3624, 0.5281, 0.662], ["O", 0.0451, 0.0005, 0.9636], ["Ga", 0.8272, 0.8935, 0.7858], ["Ti", 0.1398, 0.1672, 0.9455], ["Ga", 0.1885, 0.0741, 0.8881], ["Ga", 0.6537, 0.1544, 0.9435], ["O", 0.6707, 0.7241, 0.6661], ["O", 0.4821, 0.0125, 0.6141], ["O", 0.2167, 0.87, 0.7068], ["O", 0.7464, 0.757, 0.7606], ["O", 0.7262, 0.4869, 0.6647], ["O", 0.3932, 0.1867, 0.7204], ["O", 0.881, 0.8662, 0.9178], ["O", 0.5281, 0.9836, 0.9627], ["O", 0.5075, 0.2002, 0.8251], ["O", 0.3634, 0.1932, 0.8692], ["O", 0.6215, 0.301, 0.6132], ["Ga", 0.0254, 0.3746, 0.6321], ["O", 0.1204, 0.7715, 0.9587], ["O", 0.6822, 0.1194, 0.7932], ["Ga", 0.7503, 0.4363, 0.9057], ["O", 0.3412, 0.672, 0.9636], ["Ti", 0.3315, 0.0173, 0.7356], ["O", 0.0137, 0.0882, 0.7164], ["O", 0.9884, 0.9857, 0.6157], ["O", 0.1674, 0.9352, 0.9108], ["O", 0.8978, 0.1925, 0.6154], ["O", 0.28, 0.3394, 0.8144], ["Ga", 0.3101, 0.8209, 0.849], ["O", 0.0712, 0.0546, 0.8602], ["O", 0.9818, 0.9016, 0.8027], ["O", 0.593, 0.7655, 0.9262], ["O", 0.1462, 0.8209, 0.846], ["Ga", 0.3369, 0.3767, 0.6381], ["O", 0.271, 0.0062, 0.6545], ["O", 0.948, 0.1664, 0.8247], ["O", 0.1893, 0.3849, 0.6155], ["O", 0.1149, 0.5705, 0.6499], ["O", 0.1256, 0.8113, 0.6124], ["Ga", 0.769, 0.1815, 0.8867], ["O", 0.4958, 0.4863, 0.6139], ["O", 0.1942, 0.2306, 0.6587], ["O", 0.6846, 0.8909, 0.6138], ["O", 0.2431, 0.2267, 0.9116], ["Ga", 0.8412, 0.0238, 0.635], ["O", 0.6305, 0.295, 0.9633], ["O", 0.4424, 0.4774, 0.7557], ["O", 0.388, 0.7168, 0.6144], ["Ti", 0.9209, 0.3893, 0.7003], ["O", 0.6738, 0.089, 0.8545], ["Ga", 0.4786, 0.8219, 0.9424], ["Ga", 0.3509, 0.5117, 0.8387], ["Ga", 0.5741, 0.326, 0.6836], ["O", 0.2039, 0.3272, 0.714], ["Ga", 0.6425, 0.4623, 0.6292], ["O", 0.2327, 0.2372, 0.7623], ["O", 0.4064, 0.9719, 0.8738], ["O", 0.5029, 0.4774, 0.961], ["Ga", 0.1777, 0.6472, 0.9442], ["Ti", 0.9741, 0.3248, 0.9387], ["O", 0.9656, 0.0713, 0.7691], ["Ga", 0.1422, 0.9779, 0.6289], ["Ti", 0.7949, 0.9543, 0.9317], ["O", 0.5684, 0.4273, 0.9131], ["O", 0.692, 0.0443, 0.9162], ["O", 0.5187, 0.1321, 0.6701], ["O", 0.9517, 0.297, 0.727], ["Ti", 0.0775, 0.2133, 0.684], ["O", 0.3289, 0.7944, 0.9204], ["O", 0.688, 0.0273, 0.6553], ["Ti", 0.2925, 0.4238, 0.7814], ["Ga", 0.5687, 0.6631, 0.7503], ["Ga", 0.5374, 0.8998, 0.6326], ["O", 0.7179, 0.9842, 0.7113], ["O", 0.8389, 0.6887, 0.9617], ["Ga", 0.4049, 0.3691, 0.8866], ["Ga", 0.3525, 0.9422, 0.6786], ["Ga", 0.8047, 0.6794, 0.6695], ["O", 0.1592, 0.9646, 0.7528], ["O", 0.4678, 0.3194, 0.6517], ["Ga", 0.3727, 0.254, 0.8312], ["O", 0.4779, 0.9799, 0.7126], ["Ga", 0.5368, 0.1491, 0.8601], ["Ga", 0.5432, 0.8694, 0.7265], ["O", 0.9888, 0.3161, 0.6706], ["O", 0.2989, 0.1407, 0.6113], ["Ga", 0.655, 0.0927, 0.6875], ["O", 0.9534, 0.2524, 0.8847], ["O", 0.9293, 0.031, 0.6683], ["O", 0.5121, 0.6928, 0.7157], ["O", 0.4232, 0.8885, 0.8169], ["Ga", 0.0371, 0.2142, 0.8567], ["O", 0.8902, 0.6142, 0.9119], ["O", 0.4856, 0.1374, 0.9235], ["O", 0.9667, 0.1436, 0.9308], ["O", 0.0286, 0.4852, 0.963], ["O", 0.3179, 0.1922, 0.9628], ["Ga", 0.0952, 0.9401, 0.8332], ["Ga", 0.4494, 0.1496, 0.6333], ["O", 0.2386, 0.0852, 0.8116], ["Ga", 0.5298, 0.5792, 0.9299], ["O", 0.5192, 0.4457, 0.7025], ["Ga", 0.301, 0.6443, 0.6475], ["Ga", 0.0339, 0.7501, 0.6996], ["O", 0.1353, 0.3978, 0.7683], ["Ga", 0.8537, 0.9361, 0.7015], ["O", 0.508, 0.7941, 0.7618], ["O", 0.2064, 0.3834, 0.8634], ["O", 0.4005, 0.6058, 0.8049], ["Ti", 0.056, 0.2308, 0.7445], ["Ga", 0.2376, 0.526, 0.8888], ["Ti", 0.9591, 0.7668, 0.9343], ["Ga", 0.5058, 0.0737, 0.7993], ["O", 0.8143, 0.3214, 0.9222], ["O", 0.7286, 0.2844, 0.6982], ["O", 0.88, 0.7804, 0.7038], ["O", 0.7398, 0.9083, 0.966], ["O", 0.9562, 0.472, 0.6112], ["Ga", 0.0053, 0.6413, 0.6307], ["O", 0.8163, 0.621, 0.6158], ["Ga", 0.3477, 0.9635, 0.9105]]}, "definitions": "The barrier for holes is the channel's valence edge less the insulator's, and that for electrons is the insulator's conduction edge less the channel's. By our own rule, the glass's valence edge passes over one filled level for every 20 anions, which in oxides usually puts it 0.2 to 0.7 eV under the highest, and with nitrogen can put it further. Its conduction edge passes over up to as many empty levels that are spread over fewer than ten atoms.", "run_times": ["r²SCAN and HSE06 on the channel's crystal (4 atoms): 11 s on 16 vCPUs (Intel Xeon).", "melt, quench and vibrations of the glass with PET-MAD, 6 runs (117 atoms): 940 to 2,335 s each on 4 vCPUs (AMD EPYC, Intel Xeon).", "r²SCAN relaxation of the glass in the DFT code, 6 runs (117 atoms): 275 to 607 s each on 16 vCPUs (Intel Xeon).", "levels of the glass in the DFT code, once with HSE06 and twice with dielectric-dependent PBE0, 6 runs (117 atoms): 354 to 518 s each on 16 vCPUs (AMD EPYC, Intel Xeon).", "melt and quench of the insulator on the channel with PET-MAD, 10 runs (307 atoms): 1,610 to 1,977 s each on 16 vCPUs (AMD EPYC).", "r²SCAN relaxation of the stack in the DFT code, 10 runs (397 atoms): 468 to 921 s each on 16 vCPUs (AMD EPYC, Intel Xeon)."]}